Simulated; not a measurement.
{"formula": "TlFePuO6", "space_group": "C2/c", "property": "orbital make-up of the electronic states", "method": {"name": "r²SCAN+U (U = 2.5 eV on Fe and 1 eV on Pu), with Löwdin's projections of the states", "program": "dft", "known_error": "We haven't tested it with a U on an f shell, and without a U another choice of orbitals often changes a share by 10 to 60% of itself, and typically moves a centre by 0.1 eV, or by 0.3 for an early metal's d and 0.7 for a metal's p."}, "notes": ["The DFT code projects the states on free atoms' orbitals, made orthogonal by Löwdin's method, and our own script averages over energy, so counts and shares are approximate.", "A shell's centre is the mean energy of the middle 80% of its filled states, over all its element's atoms, and its marks are the means around their 10% and 90% points. Its count includes its share of the bonds, so a formally empty shell has one too.", "What a shell has below the lowest energy that is counted, as in the 2s bands of N, O and F, is left out, so its count can be short.", "Energies are from the valence-band top, and states are counted down to −12 eV, or −17 for Tl 6s. A shell may have gaps between its marks, so its centre is a mean and needn't be a level. Weight in a distant band can pull a mark far out, and the centre too.", "The U lowers the filled states of the shell that it acts on and raises the empty ones, so these figures depend on its size.", "In reality the 5f states of Pu are much changed by spin–orbit coupling and by correlation, which are left out, so their figures are only a rough guide.", "The shares of the highest filled and the lowest empty state are means over any states that are degenerate with them. Those within 0.3 eV can differ, since a flatter band nearby can outweigh that state.", "The rest of the states lies in shells that aren't named, such as most elements' outer s, or in no orbital, as between the atoms. Most metals' empty p shells aren't projected on, so their neighbours' counts and shares take in part of that weight.", "The d shell of Pu is wide enough to take in part of the neighbours' states, so its weight in the filled states can be too high.", "These states are calculated without spin–orbit coupling, which would split Tl 6p.", "The remaining notes are on the crystal's structure and ground state.", "In our tests on oxides, the gap in r²SCAN with a U missed measured ones by 0.5 eV on average, and was about as often too wide as too narrow.", "With spin–orbit coupling a gap in r²SCAN+U is usually too narrow, so it needn't be nearer the real one than the gap without.", "r²SCAN+U can choose the wrong magnetic order, or give one to a crystal that really has none."], "caution": "The crystal's structure or ground state is in some doubt; see the notes after the results.", "structure": {"cell": {"a": 5.579, "b": 9.018, "c": 9.53, "beta": 91.14}, "sites": [["Tl", "4a", 0, 0, 0], ["Fe", "4e", 0, 0.3086, 0.25], ["Pu", "4e", 0, 0.6494, 0.25], ["O", "8f", 0.1395, 0.4853, 0.1393], ["O", "8f", 0.1553, 0.1628, 0.128], ["O", "8f", 0.1803, 0.1981, 0.6427]], "relaxed_in": "r²SCAN+U (U = 2.5 eV on Fe and 1 eV on Pu)", "starting_structure": "a calculated one from the Alexandria database"}, "values": {"filled_shells": {"Tl 6s": {"electrons_per_atom": 0.8, "centre_eV": -5.56, "lower_mark_eV": -8.0, "upper_mark_eV": -2.2}, "Tl 6p": {"electrons_per_atom": 0.6, "centre_eV": -3.64, "lower_mark_eV": -5.2, "upper_mark_eV": -1.5}, "Fe 3d": {"electrons_per_atom": 5.6, "centre_eV": -5.82, "lower_mark_eV": -6.9, "upper_mark_eV": -1.9}, "Pu 6d": {"electrons_per_atom": 1.6, "centre_eV": -3.9, "lower_mark_eV": -6.2, "upper_mark_eV": -2.1}, "Pu 5f": {"electrons_per_atom": 4.7, "centre_eV": -1.98, "lower_mark_eV": -3.7, "upper_mark_eV": -0.5}, "O 2p": {"electrons_per_atom": 4.7, "centre_eV": -2.7, "lower_mark_eV": -5.2, "upper_mark_eV": -0.9}}, "shares_within_0.3_eV_of_the_valence_band_top_percent": {"O 2p": 49, "Pu 5f": 40, "Fe 3d": 5, "Tl 6p": 1, "Tl 6s": 1, "the rest": 4}, "shares_within_0.3_eV_of_the_conduction_band_bottom_percent": {"Pu 5f": 73, "O 2p": 17, "Fe 3d": 4, "Tl 6s": 2, "the rest": 3}, "shares_of_the_highest_filled_state_percent": {"O 2p": 47, "Pu 5f": 42, "Fe 3d": 5, "Tl 6s": 1, "the rest": 5}, "shares_of_the_lowest_empty_state_percent": {"Pu 5f": 68, "O 2p": 17, "Fe 3d": 7, "Tl 6s": 5, "the rest": 3}}, "ground_state": {"method": "r²SCAN+U", "program": "dft", "energy_above_hull_meV_per_atom": 156, "magnetic_order": "antiferromagnetic"}, "notes_on_the_results": {"notes": ["The remaining notes are on the crystal's structure and ground state.", "The crystal's relaxation began in space group P-31c with 18 atoms in the primitive cell, and didn't keep that symmetry.", "The ground state's moments on plutonium are the spins alone, without the orbital moments that spin–orbit coupling brings. The real moments on plutonium, and their order, may be quite different, or they may vanish.", "The electrons with a U may settle in several states, and this is the lowest that a search found in this cell. An order of f orbitals can distort a crystal far more here than it really does.", "The ground state's band edges weren't searched for again with spin–orbit coupling, so its gap with that may be too wide."]}, "run_times": {"this_property": ["r²SCAN+U single point with density of states (36 atoms, 45 k-points, 360-point k-mesh for the density of states, spin-polarised): 7.0 min on 16 vCPUs (Intel Xeon)."]}}